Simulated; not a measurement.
{"formula": "Ba2CdReO6", "space_group": "Fm-3m", "property": "lattice thermal conductivity", "of": {"temperature_K": 300}, "method": {"name": "harmonic phonons by finite displacements in r²SCAN", "program": "Our DFT code for the forces and phonopy 4.13 for the interpolation, with our own scripts for the force constants and sums", "known_error": "In our tests of r²SCAN, 11 of 136 crystals with a measured structure had an imaginary mode, and in 7 crystals whose lowest mode was at 20i to 73i cm⁻¹, VASP's lay within 9 cm⁻¹ of it."}, "notes": ["Its magnetic state has less symmetry than its space group, as has any distortion that comes with it, which can split modes, and where it makes two kinds of one named point, the softer is listed.", "The values leave out spin–orbit coupling.", "The remaining notes are on the crystal's structure and ground state.", "The magnetic orders were compared without spin–orbit coupling, which is strong on Re, and can change which is lowest.", "r²SCAN can choose the wrong magnetic order, or give one to a crystal that really has none."], "caution": "Some of these results are doubtful; see the notes after them.", "structure": {"cell": {"a": 8.34}, "sites": [["Ba", "8c", 0.25, 0.25, 0.25], ["Cd", "4a", 0, 0, 0], ["Re", "4b", 0.5, 0.5, 0.5], ["O", "24e", 0.2703, 0, 0]], "relaxed_in": "r²SCAN", "starting_structure": "a calculated one from the Materials Project"}, "values": {"conductivity_W_per_m_K": null}, "ground_state": {"method": "r²SCAN", "program": "our DFT code", "energy_above_hull_meV_per_atom": 0, "magnetic_order": "ferromagnetic"}, "notes_on_the_results": {"notes": ["No conductivity was calculated, since the Boltzmann equation needs every phonon to be real.", "With so small a gap the electrons are smeared by 0.15 eV, as a metal's are, which can put some of them across it.", "There are imaginary modes at 3 of the 4 wavevectors that were calculated. The lowest calculated mode is 426i cm⁻¹ at X. It has 100% of its kinetic energy on O, and moves the atoms mostly across the wavevector. O moves furthest. So the crystal, as calculated, would distort at 0 K.", "In a magnet with a gap, an imaginary mode of over half the spectrum's highest frequency may mean that the electrons' calculated state is itself unstable, or nearly so, to another order of charges or orbitals. Its size may then be far off, and it needn't show that the real crystal distorts.", "The remaining notes are on the crystal's structure and ground state.", "A distortion to a lower symmetry strains the crystal by up to 0.4% and shifts atoms by up to 0.02 Å, which is averaged out in the structure that is given.", "Without a U, the gap in r²SCAN of a compound with moments on an open d shell can be several times too narrow."]}, "run_times": {"this_property": ["Our DFT code, r²SCAN single point, 35 runs (spin-polarised): from 13 s (10 atoms, 8×8×8 k-mesh) to 2.1 min (20 atoms, 256 k-points) on 16 vCPUs (AMD EPYC), summing to 46 min.", "phonopy, phonon spectrum and thermal properties from given force constants (10 atoms): 2 s on 4 vCPUs (AMD EPYC).", "phonopy, phonon density of states from given force constants (10 atoms): 2 s on 4 vCPUs (AMD EPYC).", "Together these used 12 vCPU-hours."]}}